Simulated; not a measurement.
{"formula": "Tl2GaBr3", "space_group": "Immm", "property": "refractive index and optical absorption", "method": {"name": "r²SCAN+rVV10 by independent particles, moved to HSE06's gap, without excitons, local fields, phonons or spin–orbit coupling", "program": "dft", "known_error": "In our tests on 54 crystals with direct gaps over 1.2 eV, it missed the refractive index measured below the gap by 3% on average, while Abbe numbers were about a quarter too high, and absorption near the edge was often only half the measured."}, "notes": ["If p, d or f levels of Tl form a band edge, spin–orbit coupling mixes them, which can shrink the spread between polarisations.", "The onsets share the error of HSE06's gap. In our tests on ten halides of Tl or Pb, HSE06 without spin–orbit coupling missed the measured gap by 0.3 eV on average, either way.", "In our tests on five halides of Tl or Pb, HSE06's gap with the coupling was 0.4 to 1.0 eV narrower than the measured one.", "Coordinates of k are in the reciprocal axes of the conventional cell.", "The remaining notes are on the crystal's structure and ground state.", "Without spin–orbit coupling, the gap in r²SCAN+rVV10 of a halide of Tl or Pb is typically about 10% too narrow.", "With spin–orbit coupling a gap in r²SCAN+rVV10 is usually too narrow, so it needn't be nearer the real one than the gap without."], "caution": "Some of these results are doubtful; see the notes after them.", "structure": {"cell": {"a": 4.53, "b": 6.488, "c": 13.834}, "sites": [["Tl", "4i", 0, 0, 0.3302], ["Ga", "2a", 0, 0, 0], ["Br", "2d", 0.5, 0, 0.5], ["Br", "4j", 0.5, 0, 0.1533]], "relaxed_in": "r²SCAN+rVV10", "starting_structure": "a calculated one from the Alexandria database"}, "values": {"refractive_index_at_long_wavelengths": 2.29, "electronic_permittivity": 5.24, "refractive_index_at_589_nm": 2.47, "refractive_index_at_589_nm_by_polarisation": {"along a": 2.47, "along b": 2.46, "along c": 2.48}, "birefringence_at_long_wavelengths": 0.02, "birefringence_at_589_nm": 0.021, "abbe_number": null, "onset_of_direct_absorption_at_1_per_μm_eV": 2.47, "onset_above_band_gap_eV": 0.11, "onset_of_direct_absorption_at_10_per_μm_eV": 3.45, "direct_absorption_at_589_nm_per_μm": 0, "efficiency_of_an_ideal_solar_cell_0.5_μm_thick_by_direct_absorption_percent": 12.9}, "ground_state": {"method": "r²SCAN+rVV10", "program": "dft", "energy_above_hull_meV_per_atom": 106, "magnetic_order": "none"}, "notes_on_the_results": {"notes": ["Every transition is moved up by 0.43 eV, which makes the least direct gap 2.36 eV, as in HSE06. That is also its band gap.", "The transition across r²SCAN+rVV10's least direct gap, at the zone-boundary point k = (0.5, 0.5, 0), is allowed: its Kane energy 2|p|²/m is 1.23 eV, as a mean over polarisations (2.6 along a, 1.1 along b and 0.00 along c).", "Some polarisation reaches 1 per μm at 2.39 eV, and at 2.52 eV all of them do, a spread of 0.13 eV. By axis, it is first reached at 2.39 eV along a, 2.48 eV along b and 2.52 eV along c.", "Up to 9 eV, the mean ε₂, smoothed by 0.1 eV, has a peak of 11 at 5.2 eV.", "The mean index rises by 0.1991 from 656 to 486 nm, for an Abbe number of 7.4, which doesn't count, since the crystal absorbs at or near those wavelengths.", "Sunlight (AM1.5G) offers 8.0 mA/cm² above the band gap of 2.36 eV, of which a film 500 nm thick on a mirror, with no reflection at its front, absorbs 6.8. With only the radiative loss of a perfect absorber with that gap, a film's efficiency would be 12.9%.", "Spin–orbit coupling, which is left out, narrows the least direct gap by 0.17 eV, and may move the onsets by as much."]}, "run_times": {"this_property": ["HSE06 single point with band energies (6 atoms, 48 k-points, bands at 3 k-points): 13 s on 16 vCPUs (Intel Xeon).", "r²SCAN+rVV10 single point with independent-particle optics (6 atoms, 72 k-points, 66 bands, k·p interpolation between the k-points): 17 s on 4 vCPUs (Intel Xeon).", "r²SCAN+rVV10 single point with independent-particle optics (6 atoms, 72 k-points, 1 k-point for the optics, 13 empty bands): 34 s on 4 vCPUs (Intel Xeon).", "Together these used 6.9 vCPU-minutes."]}}